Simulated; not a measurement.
{"formula": "Y2RuAg", "space_group": "P4/mmm", "property": "electric field gradients and quadrupole couplings", "method": {"name": "r²SCAN", "program": "dft", "known_error": "In our tests on 74 crystals, 83 quadrupole couplings of various elements lay typically 10% from the measured ones, and within 25% four times in five, though small ones can be far off."}, "notes": ["The gradients are for atoms at rest. Vzz is the tensor's principal value of largest size. A coupling is the size of eQVzz/h, for the isotope's tabulated quadrupole moment Q (Stone, IAEA, INDC(NDS)-0833, 2021)."], "caution": "Some of these results are doubtful; see the notes after them.", "structure": {"cell": {"a": 3.438, "c": 7.36}, "sites": [["Y", "2g", 0, 0, 0.2248], ["Ru", "1c", 0.5, 0.5, 0], ["Ag", "1d", 0.5, 0.5, 0.5]], "relaxed_in": "r²SCAN", "starting_structure": "a calculated one from the Open Quantum Materials Database"}, "values": {"sites": {"Y": {"Vzz_1e21_V_per_m2": -0.36, "asymmetry": 0.0}, "Ru": {"Vzz_1e21_V_per_m2": 4.36, "asymmetry": 0.0, "Vzz_axis": "along c", "isotope": "101Ru", "quadrupole_coupling_size_MHz": 48.5, "highest_NQR_line_MHz": 14.5}, "Ag": {"Vzz_1e21_V_per_m2": -2.07, "asymmetry": 0.0}}}, "ground_state": {"method": "r²SCAN", "program": "dft", "energy_above_hull_meV_per_atom": 0, "magnetic_order": "none"}, "notes_on_the_results": {"notes": ["By Löwdin's projections, Ru's d orbitals hold 7.53 electrons, and dxy + dx²−y² − (dxz + dyz)/2 − dz² is −0.12, with z along the axis of Vzz. These counts move charge from anions to cations, so they compare only between sites with like neighbours, and to about 0.03 electron. A positive imbalance makes Vzz more positive, but uneven p orbitals, which aren't counted, often outweigh it.", "At Y and Ag, a coarser mesh of k-points may change the gradient by up to a quarter, or by 0.04 × 10²¹ V/m² where it is small.", "The remaining notes are on the crystal's structure and ground state.", "Learned potentials relaxed some other structures of this formula and put them higher, and DFT didn't calculate them, so one may still be lower."]}, "run_times": {"this_property": ["r²SCAN single point with electric field gradients (4 atoms, 11,264 k-points): 15 s on 16 vCPUs (AMD EPYC).", "r²SCAN single point with electric field gradients (4 atoms, 4,536 k-points): 20 s on 4 vCPUs (AMD EPYC).", "r²SCAN single point (4 atoms, 2,352 k-points): 17 s on 4 vCPUs (AMD EPYC).", "Together these used 6.5 vCPU-minutes."]}}